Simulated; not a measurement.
{"formula": "MoPt6Ga", "space_group": "P4/mmm", "property": "magnetic ground state among collinear orders", "method": {"name": "r²SCAN", "program": "dft", "known_error": "On metals with no moment on V to Ni or in an f shell in our tests, it told rightly whether a magnet has a net moment or is an antiferromagnet in 4 of 7, gave moments to 7 of 18 that have no magnetic order, and made weak magnets' moments several times too large. Its competing phases and elements may have used any of our builds. Put on one zero, their energies agreed within 0.13 meV per atom in nine of ten, but about one magnetic run in fifty ended in another state."}, "notes": ["The moments are spins alone, and a site's is that within a sphere whose radius is about 0.4 of its atom's shortest bond.", "A label such as Pt1 counts that element's sites, in the structure's order.", "The values with spin–orbit coupling rest on a further run, with no atom moved and the spins started along c. All the others leave it out.", "The polarisation is averaged over about 0.1 eV.", "r²SCAN can give a metal moments that are too large, or that the real one lacks, and can choose the wrong order."], "caution": "Some of these results are doubtful; see the notes after them.", "structure": {"cell": {"a": 3.925, "c": 7.869}, "sites": [["Mo", "1a", 0, 0, 0], ["Pt", "1c", 0.5, 0.5, 0], ["Pt", "1d", 0.5, 0.5, 0.5], ["Pt", "4i", 0, 0.5, 0.2465], ["Ga", "1b", 0, 0, 0.5]], "relaxed_in": "r²SCAN", "starting_structure": "a calculated one from the Alexandria database"}, "values": {"magnetic_order": "ferromagnetic", "kind_of_order_is_decided_in_this_method": true, "net_moment_μB_per_formula_unit": 1.19, "magnetisation_T": 0.11, "site_moments_μB": {"Mo": 0.91, "Pt1": 0.04}, "spin_polarisation_at_fermi_level_percent": 44, "with_spin_orbit": {"sizes_of_spin_moments_μB": {"Mo": 0.91}, "net_spin_moment_μB_per_formula_unit": 1.18}, "without_it_on_the_same_k_points": {"sizes_of_spin_moments_μB": {"Mo": 0.95}, "net_spin_moment_μB_per_formula_unit": 1.25}, "list_of_orders": [{"order": "parallel spins", "energy_meV_per_magnetic_atom": 0}, {"order": "spins opposed in 1/4 of the Mo–Mo pairs at 3.93 Å and none at 7.86 Å", "energy_meV_per_magnetic_atom": 2.8}, {"order": "spins opposed in none of the Mo–Mo pairs at 3.93 Å and all at 7.86 Å", "energy_meV_per_magnetic_atom": 5.4}, {"order": "spins opposed in half of the Mo–Mo pairs at 3.93 Å and none at 7.86 Å (0.6 μB on Mo)", "energy_meV_per_magnetic_atom": 29}, {"order": "spins opposed in all of the Mo–Mo pairs at 3.93 Å and none at 7.86 Å (0.6 μB on Mo)", "energy_meV_per_magnetic_atom": 51}]}, "ground_state": {"method": "r²SCAN", "program": "dft", "energy_above_hull_meV_per_atom": 49}, "notes_on_the_results": {"notes": ["By their coarse meshes of k-points, the list's energies can be several meV off.", "This is the lowest state found from eight collinear starts. The list's distances and energies, per Mo, are from rougher runs with fewer k-points, on the structure relaxed from parallel spins. With the full k-points, and relaxed only where that promised a gain, the best other state (spins opposed in none of the pairs at 3.93 Å and all at 7.86 Å) lies 4.3 meV per Mo higher. The list leaves out further states, from +40 up."]}}